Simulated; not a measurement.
{"formula": "Zn2AlO2N", "space_group": "Cmc2_1", "property": "point defect", "of": {"defect": "O vacancy"}, "method": {"name": "HSE06 supercell at one k-point, with the atoms held where r²SCAN left them after a search in PBEsol, and corrected for its size", "program": "VASP 6.6.1, with our DFT code for the band gap and the permittivities, and pydefect 0.10.1 for the correction", "known_error": "Seven anion vacancies' levels were 0.5 eV from measured ones on average."}, "notes": ["Charges from +2 to 0 were calculated, in a supercell of 72 atoms whose images lie 9.5 Å apart. There, at one mean-value k-point, away from Γ, VASP relaxed seven defect structures with PBEsol, and then, with r²SCAN, the best at each charge that the defect held. A relaxation stops, often at its first step in the second functional, once it is predicted to gain under 4 meV more in the first or 8 meV in the second, and that gain is counted. One that runs out of steps may have up to 50 meV left. The size correction (after Kumagai and Oba) uses a static permittivity of 8.0 to 10.1 by axis.", "The remaining notes are on the crystal's structure and ground state.", "The gap of an oxide of Zn, Cd, In or tetravalent Sn in r²SCAN is often half the real one."], "caution": "Some of these results are doubtful; see the notes after them.", "values": {"host_band_gap_eV": 3.31, "stable_charges": [2, 0], "further_charges_may_be_stable": true, "transition_levels": [{"charges": "+2/0", "above_valence_band_eV": 1.52, "below_conduction_band_eV": 1.79}]}, "structure": {"cell": {"a": 9.463, "b": 5.531, "c": 5.169}, "sites": [["Zn", "8b", 0.1594, 0.1751, 0], ["Al", "4a", 0, 0.3406, 0.4963], ["O", "8b", 0.1551, 0.1761, 0.6045], ["N", "4a", 0, 0.3548, 0.1405]], "relaxed_in": "r²SCAN", "starting_structure": "a calculated one from the Alexandria database"}, "ground_state": {"method": "r²SCAN", "program": "our DFT code", "energy_above_hull_meV_per_atom": 10, "magnetic_order": "none"}, "notes_on_the_results": {"notes": ["VASP then ran HSE06 on three of the defect's structures and on the perfect cell, with the atoms held. Those are the states that were stable in r²SCAN or might become so, and the hybrid hasn't tested any other charge. The valence-band top is the perfect cell's highest level, moved by r²SCAN's step from its k-point to the true top, and the gap of 3.3 eV is HSE06's by our DFT code.", "As the Fermi level rises through the gap, the defect's charge goes from +2 to 0. (+2/0) lies 1.52 eV above the valence-band top and 1.79 eV below the conduction-band bottom. It takes more than one electron at once, but there the charge +1 lies 0.04 eV higher, so near that a negative U isn't shown. No negative state was found to be stable in the gap.", "Counting from the valence-band top, the study from r²SCAN's energies, in the same gap, has (+2/0) at 1.53 eV.", "At a charge of +2, its nearest Al (at first 1.81 Å away) moves about 0.4 Å outwards, and its 3 nearest Zn (at first 2.01 to 2.04 Å away) move about 0.35 Å outwards. At a charge of 0, its nearest Al (at first 1.81 Å away) moves about 0.05 Å outwards, and its 3 nearest Zn (at first 2.01 to 2.04 Å away) move about 0.25 Å inwards.", "No run was made at a negative charge, since the search stops where PBEsol shows no level of the defect's own for more electrons, so such a state isn't ruled out.", "HSE06 often makes so wide a gap too narrow, by a few tenths of an eV or, in the widest, by over 2 eV, so levels may lie further from one edge or both than is given, and one just inside the true gap may be missed."]}, "run_times": {"this_property": ["Our DFT code, r²SCAN single point (12 atoms, 72 k-points): 8 s on 4 vCPUs (AMD EPYC).", "Our DFT code, HSE06 single point with band energies (12 atoms, 105 k-points, bands at 4 k-points): 80 s on 16 vCPUs (AMD EPYC).", "Our DFT code, r²SCAN single point with band energies (12 atoms, 126 k-points, bands at 4 k-points): 25 s on 4 vCPUs (Intel Xeon Platinum 8259CL).", "Our DFT code, r²SCAN DFPT Γ-point phonons, permittivity and Born charges with their ground state (12 atoms, 120 k-points, further k-points of its own for the field's response): 38 s on 16 vCPUs (AMD EPYC).", "pydefect, finite-size charge corrections, 8 runs: 2 to 3 s each on 4 vCPUs, summing to 18 s.", "Its runs, timed or not, include those on the perfect crystal, and the semilocal search for the defect's structures."]}}